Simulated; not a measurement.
{"formula": "FeNF2", "space_group": "C2/m", "property": "Bader charges", "method": {"name": "r²SCAN+U+rVV10 (U = 2.5 eV on Fe), with Bader's analysis of the density", "program": "our DFT code", "known_error": "In our tests on over 100 crystals, our DFT code's and VASP's mean charges of an element differed by 0.01 e in the median, and by about 0.3 e at most, in perchlorates, where our DFT code's match a calculation with all the electrons."}, "notes": ["A Bader charge is not an oxidation state: in a salt it's usually smaller, and in an alloy it also counts how the atoms share the space.", "Our own script averages the atoms' charges, and gives any maximum of the density on a bond between two like atoms of a non-metal or metalloid to those atoms.", "The remaining notes are on the crystal's structure and ground state.", "In our tests on five chlorides and bromides, the gap in r²SCAN with a U was up to 1.5 eV too narrow. We have tested no fluoride, whose gap may be several eV too narrow.", "r²SCAN+U+rVV10 can choose the wrong magnetic order, or give one to a crystal that really has none."], "caution": "The crystal's structure or ground state is in some doubt; see the notes after the results.", "structure": {"cell": {"a": 14.122, "b": 3.335, "c": 5.456, "beta": 91.78}, "sites": [["Fe", "4i", 0.2478, 0, 0.2506], ["N", "4i", 0.0101, 0, 0.0976], ["F", "4i", 0.1842, 0, 0.5742], ["F", "4i", 0.3163, 0, 0.9323]], "relaxed_in": "r²SCAN+U+rVV10 (U = 2.5 eV on Fe)", "starting_structure": "a calculated one from the Alexandria database"}, "values": {"mean_charges_e": {"Fe": 1.59, "N": 0.0, "F": -0.8}, "mean_basin_volumes_Å3": {"Fe": 10.4, "N": 17.4, "F": 14.8}}, "ground_state": {"method": "r²SCAN+U+rVV10", "program": "our DFT code", "energy_above_hull_meV_per_atom": 99, "magnetic_order": "ferromagnetic", "kind_of_order_is_decided_in_this_method": false}, "notes_on_the_results": {"notes": ["The basins leave out 11% of the cell, where the density is under 0.001 electrons per bohr³.", "The remaining notes are on the crystal's structure and ground state.", "The crystal's relaxation moved far from the starting structure.", "The crystal's relaxation began in space group P-1 with 8 atoms in the primitive cell, and ended within 0.03 Å of the higher symmetry of space group C2/m.", "The magnetic order is undecided, since the lowest states are too close to rank with confidence."]}, "run_times": {"this_property": ["Our DFT code, r²SCAN+U+rVV10 single point with Bader charges (8 atoms, 384 k-points, spin-polarised): 49 s on 16 vCPUs (AMD EPYC)."]}}